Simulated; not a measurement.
{"series": "Selective deposition: a layer of each inhibitor on bare amorphous HfO₂", "what_changes": "the inhibitor", "about": "These values are gathered from the members' own records, and the series may have further members that aren't given here. A pair of members is compared in the methods that have both. The methods disagree on it if two put it in opposite orders, each by more than any stated margin, and it's otherwise too close to tell if one is within that margin. Signs are counted likewise. A percentage is null where the mean size is within the margin. Agreement between methods doesn't show that they're right.", "quantities": [{"quantity": "the energy of adding the first molecule, in eV", "methods_and_checks": ["Plane-wave PAW DFT on slabs in the DFT code, with no zero-point terms. Learned potentials proposed the packings, r²SCAN+rVV10 relaxed them, and any other method is a single point on those. Each energy is that of its own equation, and the full layer is by our own criterion. A lower packing may exist. This method's transition states missed our check against measurements: r²SCAN+rVV10 put 18 of 19, mostly of small molecules on silicon and metals, lower against the gas than experiments do, and was off by 0.38 eV on average (76% of their mean size, or 3.7 decades in a rate at 250 °C), and rev-vdW-DF2 by 0.30 eV (59%). A second check judged r²SCAN+rVV10's mean errors by pass marks that we fixed beforehand. Its measurements are mostly of small molecules, and its desorptions mostly of weakly bound ones, near 200 K. The 55 free-energy barriers to desorption from metals were 22% off, mostly too high, which passes, but is no better than guessing one value for all (rev-vdW-DF2 was 30% off, mostly too low, and misses). Without Au and Ag r²SCAN+rVV10's error is 32%, which would miss. The 31 on bare oxides and graphite were 18% off, which passes (rev-vdW-DF2 was 29% off, and misses). The 20 prefactors of desorption were 1.5 decades off, mostly too high, which only just passes, but is no better than guessing one value for all. The 16 free-energy barriers to a first reaction on metals were 26% off, mostly too low, which misses (rev-vdW-DF2 was 26% off, mostly too low, and misses). The 14 free-energy barriers to a layer's decomposition on metals were 51% off, mostly too high, which misses, and is no better than guessing one value for all (rev-vdW-DF2 was 50% off, and misses). The worst was four times too high, in a perfect layer that left its fragments no free site, and 3 more layers gave no value. The 10 chances that a precursor reacts at a collision were 4.2 decades off, too high in 8, which misses, and is no better than guessing one value for all (rev-vdW-DF2 was 4.0 decades off, too high in 8, and misses). About half of those references are our estimates from the dose that saturates a face, whereas the calculation is for its best site. The 12 chances that H₂ or CH₄ reacts at a collision with a metal were 1.6 decades off, too high in 12, which passes (rev-vdW-DF2 was 1.0 decades off, too high in 10, and passes). The 43 full layers' densities were 27% off, which misses. On metals the outcome was right for 42 of 43 molecules that react on heating, and 18 of 27 that leave whole, which misses. Another 5 of its slowest cases hadn't ended. No rate was checked for a precursor of Mo, Ru or Hf, on a native oxide, or for any precursor on a layer. These are calculated steps on ideal slabs, and no forecast of whether or where a film grows, even where the methods agree. A rule that we built on such steps called 22 of 50 published cases of selective deposition rightly (44%), where always saying “no selectivity” gets 25."], "members": [{"member": "BuSH [butanethiol]", "note": "BuSH → C₄H₉S* + H*, up to 0.8 per nm². Its own record lists a doubt.", "r²SCAN+rVV10": -2.28, "rev-vdW-DF2": -1.95, "optB88-vdW": -2.11, "HSE06-D3(BJ)": -2.47, "ωB97M-V": -2.32}, {"member": "aniline", "note": "aniline → C₆H₆N* + H*, up to 1.7 per nm².", "r²SCAN+rVV10": -2.03, "rev-vdW-DF2": -1.72, "optB88-vdW": -1.86, "HSE06-D3(BJ)": -2.17, "ωB97M-V": -2.12}], "agreement": {"margin": 0.03, "all methods": {"on_each_member's_sign": {"agree": 2, "disagree": 0}, "on_each_pair's_order": {"agree": 1, "disagree": 0}}, "rev-vdW-DF2 against r²SCAN+rVV10": {"on_each_member's_sign": {"agree": 2, "disagree": 0}, "on_each_pair's_order": {"agree": 1, "disagree": 0}, "mean_difference": 0.32, "mean_absolute_difference_as_percent_of_the_mean_size": 14.8, "mean_absolute_difference_in_changes_between_members_as_percent_of_their_mean_size": 8.0}, "optB88-vdW against r²SCAN+rVV10": {"on_each_member's_sign": {"agree": 2, "disagree": 0}, "on_each_pair's_order": {"agree": 1, "disagree": 0}, "mean_difference": 0.17, "mean_absolute_difference_as_percent_of_the_mean_size": 7.9, "mean_absolute_difference_in_changes_between_members_as_percent_of_their_mean_size": 0.0}, "HSE06-D3(BJ) against r²SCAN+rVV10": {"on_each_member's_sign": {"agree": 2, "disagree": 0}, "on_each_pair's_order": {"agree": 1, "disagree": 0}, "mean_difference": -0.165, "mean_absolute_difference_as_percent_of_the_mean_size": 7.7, "mean_absolute_difference_in_changes_between_members_as_percent_of_their_mean_size": 20.0}, "ωB97M-V against r²SCAN+rVV10": {"on_each_member's_sign": {"agree": 2, "disagree": 0}, "on_each_pair's_order": {"agree": 1, "disagree": 0}, "mean_difference": -0.065, "mean_absolute_difference_as_percent_of_the_mean_size": 3.0, "mean_absolute_difference_in_changes_between_members_as_percent_of_their_mean_size": 20.0}}}, {"quantity": "the mean energy of adding a molecule, up to the full layer, in eV", "methods_and_checks": ["Plane-wave PAW DFT on slabs in the DFT code, with no zero-point terms. Learned potentials proposed the packings, r²SCAN+rVV10 relaxed them, and any other method is a single point on those. Each energy is that of its own equation, and the full layer is by our own criterion. A lower packing may exist. This method's transition states missed our check against measurements: r²SCAN+rVV10 put 18 of 19, mostly of small molecules on silicon and metals, lower against the gas than experiments do, and was off by 0.38 eV on average (76% of their mean size, or 3.7 decades in a rate at 250 °C), and rev-vdW-DF2 by 0.30 eV (59%). A second check judged r²SCAN+rVV10's mean errors by pass marks that we fixed beforehand. Its measurements are mostly of small molecules, and its desorptions mostly of weakly bound ones, near 200 K. The 55 free-energy barriers to desorption from metals were 22% off, mostly too high, which passes, but is no better than guessing one value for all (rev-vdW-DF2 was 30% off, mostly too low, and misses). Without Au and Ag r²SCAN+rVV10's error is 32%, which would miss. The 31 on bare oxides and graphite were 18% off, which passes (rev-vdW-DF2 was 29% off, and misses). The 20 prefactors of desorption were 1.5 decades off, mostly too high, which only just passes, but is no better than guessing one value for all. The 16 free-energy barriers to a first reaction on metals were 26% off, mostly too low, which misses (rev-vdW-DF2 was 26% off, mostly too low, and misses). The 14 free-energy barriers to a layer's decomposition on metals were 51% off, mostly too high, which misses, and is no better than guessing one value for all (rev-vdW-DF2 was 50% off, and misses). The worst was four times too high, in a perfect layer that left its fragments no free site, and 3 more layers gave no value. The 10 chances that a precursor reacts at a collision were 4.2 decades off, too high in 8, which misses, and is no better than guessing one value for all (rev-vdW-DF2 was 4.0 decades off, too high in 8, and misses). About half of those references are our estimates from the dose that saturates a face, whereas the calculation is for its best site. The 12 chances that H₂ or CH₄ reacts at a collision with a metal were 1.6 decades off, too high in 12, which passes (rev-vdW-DF2 was 1.0 decades off, too high in 10, and passes). The 43 full layers' densities were 27% off, which misses. On metals the outcome was right for 42 of 43 molecules that react on heating, and 18 of 27 that leave whole, which misses. Another 5 of its slowest cases hadn't ended. No rate was checked for a precursor of Mo, Ru or Hf, on a native oxide, or for any precursor on a layer. These are calculated steps on ideal slabs, and no forecast of whether or where a film grows, even where the methods agree. A rule that we built on such steps called 22 of 50 published cases of selective deposition rightly (44%), where always saying “no selectivity” gets 25."], "members": [{"member": "BuSH [butanethiol]", "note": "BuSH → C₄H₉S* + H*, up to 0.8 per nm². Its own record lists a doubt.", "r²SCAN+rVV10": -2.28, "rev-vdW-DF2": -1.95, "optB88-vdW": -2.11, "HSE06-D3(BJ)": -2.47, "ωB97M-V": -2.32}, {"member": "aniline", "note": "aniline → C₆H₆N* + H*, up to 1.7 per nm².", "r²SCAN+rVV10": -2.05, "rev-vdW-DF2": -1.76, "optB88-vdW": -1.96, "HSE06-D3(BJ)": -2.21, "ωB97M-V": -2.18}], "agreement": {"margin": 0.03, "all methods": {"on_each_member's_sign": {"agree": 2, "disagree": 0}, "on_each_pair's_order": {"agree": 1, "disagree": 0}}, "rev-vdW-DF2 against r²SCAN+rVV10": {"on_each_member's_sign": {"agree": 2, "disagree": 0}, "on_each_pair's_order": {"agree": 1, "disagree": 0}, "mean_difference": 0.31, "mean_absolute_difference_as_percent_of_the_mean_size": 14.3, "mean_absolute_difference_in_changes_between_members_as_percent_of_their_mean_size": 17.4}, "optB88-vdW against r²SCAN+rVV10": {"on_each_member's_sign": {"agree": 2, "disagree": 0}, "on_each_pair's_order": {"agree": 1, "disagree": 0}, "mean_difference": 0.13, "mean_absolute_difference_as_percent_of_the_mean_size": 6.0, "mean_absolute_difference_in_changes_between_members_as_percent_of_their_mean_size": 34.8}, "HSE06-D3(BJ) against r²SCAN+rVV10": {"on_each_member's_sign": {"agree": 2, "disagree": 0}, "on_each_pair's_order": {"agree": 1, "disagree": 0}, "mean_difference": -0.175, "mean_absolute_difference_as_percent_of_the_mean_size": 8.1, "mean_absolute_difference_in_changes_between_members_as_percent_of_their_mean_size": 13.0}, "ωB97M-V against r²SCAN+rVV10": {"on_each_member's_sign": {"agree": 2, "disagree": 0}, "on_each_pair's_order": {"agree": 1, "disagree": 0}, "mean_difference": -0.085, "mean_absolute_difference_as_percent_of_the_mean_size": 3.9, "mean_absolute_difference_in_changes_between_members_as_percent_of_their_mean_size": 39.1}}}]}